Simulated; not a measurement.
{"formula": "Y2RuSi2", "space_group": "C2/m", "property": "Mössbauer parameters", "of": {"nucleus": "99Ru"}, "method": {"name": "r²SCAN", "program": "dft", "known_error": "In our tests its isomer shifts missed 11 measured ones by 0.06 mm/s on average, of a range of 1.9."}, "notes": ["The parameters are for atoms at rest. Velocities are for the γ ray of 89.4 keV. The coupling is eQVzz, for the excited level's tabulated quadrupole moment Q of +231 mb (Stone, IAEA, INDC(NDS)-0833, 2021).", "The hyperfine field rests on the calculated magnetic order, leaves out its orbital and dipolar parts, which can be as large, and isn't given as a value. In our tests on two oxides, with parallel spins, it was 0.9 and 2.9 times the measured one.", "The isomer shift is against Ru metal, from the density at the nucleus by a straight line that is fitted to the measured shifts of 11 sites. Four of those are complex ions, which we calculated in salts of our own choice. We haven't compared this nucleus's calculated couplings with measured ones.", "The gradients are those of the magnetic state, whose order, uneven filling of the orbitals or slight distortion can give a site a gradient or an asymmetry that the structure's symmetry forbids.", "Where the asymmetry is near 1, the signs and Vzz's axis say little."], "caution": "The crystal's structure or ground state is in some doubt; see the notes after the results.", "structure": {"cell": {"a": 10.661, "b": 4.212, "c": 10.07, "beta": 119.02}, "sites": [["Y", "4i", 0.0044, 0, 0.1761], ["Y", "4i", 0.1865, 0, 0.6073], ["Ru", "4i", 0.2708, 0, 0.1246], ["Si", "4i", 0.3503, 0, 0.9369], ["Si", "4i", 0.4981, 0, 0.6242]], "relaxed_in": "r²SCAN", "starting_structure": "a calculated one, made by putting other elements into a structure from the Materials Project or the Crystallography Open Database and relaxing it with the learned potential PET-OMat"}, "values": {"sites": {"Ru": {"isomer_shift_mm_per_s": -0.28, "quadrupole_coupling_mm_per_s": -0.33, "Vzz_1e21_V_per_m2": -4.26, "asymmetry": 0.93, "Vzz_axis": "at 62° to its shortest bond (to Si)", "contact_hyperfine_field_T": null}}}, "ground_state": {"method": "r²SCAN", "program": "dft", "energy_above_hull_meV_per_atom": 0, "magnetic_order": "ferromagnetic"}, "notes_on_the_results": {"notes": ["At Ru the calculation gives a contact hyperfine field of −1.7 T, counted as positive along the crystal's net spin moment.", "By Löwdin's projections, Ru's d orbitals hold 7.51 electrons, and dxy + dx²−y² − (dxz + dyz)/2 − dz² is −0.11, with z along the axis of Vzz. These counts move charge from anions to cations, so they compare only between sites with like neighbours, and to about 0.03 electron. A positive imbalance makes Vzz more positive, but uneven p orbitals, which aren't counted, often outweigh it.", "The remaining notes are on the crystal's structure and ground state.", "DFT often gives a metal weak moments that the real one lacks, so this one's may not be real."]}, "run_times": {"this_property": ["r²SCAN single point with electric field gradients, 2 runs (10 atoms, spin-polarised): 78 s (1,080 k-points) and 1.9 min (2,160 k-points) on 16 vCPUs (AMD EPYC).", "r²SCAN single point (10 atoms, 480 k-points, spin-polarised): 41 s on 16 vCPUs (AMD EPYC).", "Together these used 62 vCPU-minutes."]}}